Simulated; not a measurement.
{"formula": "CsHg(CO3)2", "space_group": "C2/c", "property": "Bader charges", "method": {"name": "r²SCAN, with Bader's analysis of the density", "program": "our DFT code", "known_error": "In our tests on over 100 crystals, our DFT code's and VASP's mean charges of an element differed by 0.01 e in the median, and by about 0.3 e at most, in perchlorates, where our DFT code's match a calculation with all the electrons."}, "notes": ["Sites are numbered by element in the order of the structure's list, and are given only where an element's atoms differ by 0.05 e or more.", "A Bader charge is not an oxidation state: in a salt it's usually smaller, and in an alloy it also counts how the atoms share the space.", "Our own script averages the atoms' charges, and gives any maximum of the density on a bond between two like atoms of a non-metal or metalloid to those atoms.", "Electrons between the atoms, as in an electride, count as an atom's unless the density has a maximum there.", "The values leave out spin–orbit coupling.", "The remaining notes are on the crystal's structure and ground state.", "Without a U, r²SCAN can turn an insulating oxide or halide with moments into a metal.", "r²SCAN can give a metal moments that are too large, or that the real one lacks, and can choose the wrong order."], "caution": "The crystal's structure or ground state is in some doubt; see the notes after the results.", "structure": {"cell": {"a": 11.531, "b": 9.122, "c": 8.1, "beta": 126.22}, "sites": [["Cs", "4e", 0, 0.1936, 0.25], ["Hg", "4e", 0, 0.6992, 0.25], ["C", "8f", 0.236, 0.4139, 0.1203], ["O", "8f", 0.1375, 0.0937, 0.7166], ["O", "8f", 0.1592, 0.2922, 0.058], ["O", "8f", 0.1829, 0.4704, 0.5177]], "relaxed_in": "r²SCAN", "starting_structure": "a calculated one from the Alexandria database"}, "values": {"mean_charges_e": {"Cs": 0.93, "Hg": 1.16, "C": 2.37, "O": -1.14}, "charges_of_unlike_sites_e": {"O1": -1.15, "O2": -1.09, "O3": -1.17}, "mean_basin_volumes_Å3": {"Cs": 35.9, "Hg": 23.2, "C": 3.3, "O": 17.5}}, "ground_state": {"method": "r²SCAN", "program": "our DFT code", "energy_above_hull_meV_per_atom": 61, "magnetic_order": "ferromagnetic", "kind_of_order_is_decided_in_this_method": false}, "notes_on_the_results": {"notes": ["The remaining notes are on the crystal's structure and ground state.", "The magnetic order is undecided, since a rougher run with opposed spins, which are slight within the atomic spheres, ended near or below parallel spins and wasn't followed up."]}, "run_times": {"this_property": ["Our DFT code, r²SCAN single point with Bader charges (20 atoms, 252 k-points, spin-polarised): 1.8 min on 16 vCPUs (Intel Xeon)."]}}